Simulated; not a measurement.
{"formula": "Ti2In2C", "space_group": "R-3m", "property": "orbital make-up of the electronic states", "method": {"name": "r²SCAN, with Löwdin's projections of the states", "program": "our DFT code", "known_error": "In our tests on 61 crystals, our DFT code and VASP agreed within 0.05 eV on a centre and 1 point on a share nine times in ten, but another choice of orbitals often changes a share by 10 to 60% of itself, and typically moves a centre by 0.1 eV, or by 0.3 for an early metal's d and 0.7 for a metal's p."}, "notes": ["Our DFT code projects the states on free atoms' orbitals, made orthogonal by Löwdin's method, and our own script averages over energy, so counts and shares are approximate.", "A shell's centre is the mean energy of the middle 80% of its filled states, over all its element's atoms, and its marks are the means around their 10% and 90% points. Its count includes its share of the bonds, so a formally empty shell has one too.", "Energies are from the Fermi level, and states are counted down to −17 eV. A shell may have gaps between its marks, so its centre is a mean and needn't be a level. Weight in a distant band can pull a mark far out, and the centre too.", "Densities of states are of both spins, and are converged to about 5%, except beside narrow peaks and in dips. Those at the Fermi level are averaged over about 0.1 eV, so beside a steep edge they take in its tail.", "The rest of the states lies in shells that aren't named, such as most elements' outer s, or in no orbital, as between the atoms. Most metals' empty p shells aren't projected on, so their neighbours' counts and shares take in part of that weight.", "These states are calculated without spin–orbit coupling, which would split In 5p."], "values": {"filled_shells": {"Ti 3d": {"electrons_per_atom": 2.8, "centre_eV": -2.25, "lower_mark_eV": -6.2, "upper_mark_eV": -0.4}, "In 5s": {"electrons_per_atom": 1.2, "centre_eV": -5.31, "lower_mark_eV": -8.6, "upper_mark_eV": -1.9}, "In 5p": {"electrons_per_atom": 2.1, "centre_eV": -2.99, "lower_mark_eV": null, "upper_mark_eV": -0.5}, "C 2p": {"electrons_per_atom": 3.4, "centre_eV": -3.5, "lower_mark_eV": -4.8, "upper_mark_eV": -2.6}}, "states_at_the_fermi_level_per_eV_per_atom": 0.41, "mean_states_per_eV_per_atom_in_ranges_from_the_fermi_level": {"−1.5 to 0 eV": 0.59, "−0.3 to 0 eV": 0.45, "0 to 0.3 eV": 0.42, "0 to 1.5 eV": 0.52}, "shares_at_the_fermi_level_percent": {"Ti 3d": 64, "In 5p": 26, "In 5s": 4, "C 2p": 2, "the rest": 4}, "states_at_the_fermi_level_per_eV_per_atom_of_its_element": {"Ti 3d": 0.66, "In 5s": 0.043, "In 5p": 0.27, "C 2p": 0.039}}, "structure": {"cell": {"a": 3.176, "c": 29.318}, "sites": [["Ti", "6c", 0, 0, 0.2961], ["In", "6c", 0, 0, 0.4518], ["C", "3a", 0, 0, 0]], "relaxed_in": "r²SCAN", "starting_structure": "a calculated one from the Alexandria database"}, "ground_state": {"method": "r²SCAN", "program": "our DFT code", "energy_above_hull_meV_per_atom": 34, "magnetic_order": "none"}, "notes_on_the_results": {"notes": ["Part of In 5p lies far down, among the s bands, which pull its lower mark down to −7.4 eV, so that isn't given as a value.", "Within 1.5 eV of the Fermi level the density of states, per eV and atom and averaged over about 0.1 eV, is highest (0.78) at −1.35 eV. It stays above half of that from −1.63 to +0.93 eV, which reaches beyond those 1.5 eV. Within 1.5 eV of the Fermi level it is lowest (0.38) at +0.95 eV."]}, "run_times": {"this_property": ["Our DFT code, r²SCAN single point with density of states (5 atoms, 13×13×13 k-mesh, 24×24×24 k-mesh for the density of states): 22 s on 16 vCPUs (AMD EPYC)."]}}